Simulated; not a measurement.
{"formula": "Mg4PdPt2", "space_group": "R-3m", "property": "electric field gradients and quadrupole couplings", "method": {"name": "r²SCAN", "program": "our DFT code", "known_error": "These runs use's own PAW data, which differ from the ground state's."}, "notes": ["The gradients are for atoms at rest. Vzz is the tensor's principal value of largest size. A coupling is the size of eQVzz/h, for the isotope's tabulated quadrupole moment Q (Stone, IAEA, INDC(NDS)-0833, 2021). A site's number counts its element's sites in the structure's order.", "Spin–orbit coupling is left out, which can move the gradients at and beside Pt. In our tests it moved some heavy elements' by next to nothing, and Bi's in Bi₂Se₃ by over half.", "We haven't compared a gradient at Pt with measurement, so the known error doesn't cover it."], "caution": "Some of these results are doubtful; see the notes after them.", "structure": {"cell": {"a": 4.453, "c": 21.351}, "sites": [["Mg", "6c", 0, 0, 0.1286], ["Mg", "6c", 0, 0, 0.3814], ["Pd", "3a", 0, 0, 0], ["Pt", "6c", 0, 0, 0.254]], "relaxed_in": "r²SCAN", "starting_structure": "a calculated one from the Alexandria database"}, "values": {"sites": {"Mg1": {"Vzz_1e21_V_per_m2": -1.35, "asymmetry": 0.0, "isotope": "25Mg", "quadrupole_coupling_size_MHz": 6.47, "highest_NQR_line_MHz": 1.94}, "Mg2": {"Vzz_1e21_V_per_m2": 1.3, "asymmetry": 0.0, "isotope": "25Mg", "quadrupole_coupling_size_MHz": 6.26, "highest_NQR_line_MHz": 1.88}, "Pd": {"Vzz_1e21_V_per_m2": -0.33, "asymmetry": 0.0, "isotope": "105Pd", "quadrupole_coupling_size_MHz": 5.29, "highest_NQR_line_MHz": 1.59}, "Pt": {"Vzz_1e21_V_per_m2": 1.2, "asymmetry": 0.0, "Vzz_axis": "along c (towards a neighbouring Mg)"}}}, "ground_state": {"method": "r²SCAN", "program": "our DFT code", "energy_above_hull_meV_per_atom": 20, "magnetic_order": "none"}, "notes_on_the_results": {"notes": ["By Löwdin's projections in our DFT code, Pt's d orbitals hold 9.54 electrons, and dxy + dx²−y² − (dxz + dyz)/2 − dz² is −0.01, with z along the axis of Vzz. These counts move charge from anions to cations, so they compare only between sites with like neighbours, and to about 0.03 electron. A positive imbalance makes Vzz more positive, but uneven p orbitals, which aren't counted, often outweigh it.", "The gradient at Pd and Pt is what is left of large parts that cancel. In our repeats of gradients over 0.3 × 10²¹ V/m² that passed our other checks, our DFT code's and VASP's sizes differed by over a quarter at 3 of 36 sites of Pd.", "At Mg1, Mg2 and Pd, a coarser mesh of k-points may change the gradient by up to a quarter, or by 0.04 × 10²¹ V/m² where it is small."]}, "run_times": {"this_property": ["Our DFT code, r²SCAN single point with electric field gradients (7 atoms, 4,000 k-points): 93 s on 4 vCPUs (Intel Xeon).", "Our DFT code, r²SCAN single point with electric field gradients on a coarser k-mesh as a check (7 atoms, 1,568 k-points): 49 s on 4 vCPUs (Intel Xeon).", "Our DFT code, r²SCAN single point (7 atoms, 864 k-points): 16 s on 4 vCPUs (AMD EPYC).", "Together these used 11 vCPU-minutes."]}}